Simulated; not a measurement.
{"formula": "KNaAgCl3", "space_group": "P2_1/m", "property": "relaxed structure and formation energy", "method": {"name": "r²SCAN+rVV10", "program": "dft"}, "notes": ["The hull is built from a list of measured and predicted phases of these elements, in the same method. Most of those were relaxed by a learned potential and then loosely by DFT, which in a few left the potential's cell as it was.", "In our tests the cohesive energies of 22 transition metals missed by 0.4 eV per atom on average, and a compound carries its elements' errors in proportion.", "A label such as Cl1 counts that element's sites, in the structure's order.", "The formation energy is relative to bcc K, bcc Na, fcc Ag and Cl₂ molecules.", "Our list of phases has no other structure of this formula, so none was compared.", "r²SCAN+rVV10 puts Cu's and Ag's filled d levels too high, so such a compound's gap is typically 1 to 2 eV too narrow, and can close."], "values": {"formation_energy_eV_per_atom": -1.655, "energy_above_hull_meV_per_atom": 47, "cohesive_energy_eV_per_atom": 3.18, "band_gap_eV": 2.89, "gap_is_direct": true, "least_direct_gap_eV": 2.89, "density_g_per_cm3": 3.05, "volume_Å3_per_atom": 25.05, "magnetic_order": "none", "dimensions_of_bonding": 3, "is_polar": false, "nearest_neighbours_Å": {"Ag–Cl": 2.54, "Na–Cl": 2.69, "K–Cl": 3.05}, "neighbours": {"K": "7 Cl at 3.05 to 3.32 Å", "Na": "6 Cl (5 at 2.69 to 2.83 and 1 at 3.21 Å) [NaCl₆ octahedron, uneven bonds, angles 79 to 98°]", "Ag": "4 Cl (1 at 2.54, 2 at 2.58 and 1 at 2.79 Å) and 2 Ag at 2.97 Å [AgCl₄ tetrahedron, angles 90 to 117°]", "Cl1": "1 Ag at 2.54 Å, 2 Na at 2.83 Å and 3 K (2 at 3.18 and 1 at 3.32 Å)", "Cl2": "3 Na (1 at 2.69 and 2 at 2.73 Å) and 2 K at 3.05 Å", "Cl3": "3 Ag (2 at 2.58 and 1 at 2.79 Å), 1 Na at 3.21 Å and 2 K at 3.30 Å"}, "shortest_distances_of_other_pairs_Å": {"Na–Ag": 3.37, "Na–Na": 3.69, "K–Ag": 3.79}, "lowest_mixture_of_other_formulas": [{"formula": "AgCl", "space_group": "Fm-3m", "share_of_atoms": 0.333, "formation_energy_eV_per_atom": -0.673, "structure_is_from": "the Materials Project"}, {"formula": "KCl", "space_group": "Fm-3m", "share_of_atoms": 0.333, "formation_energy_eV_per_atom": -2.288, "structure_is_from": "the Materials Project"}, {"formula": "NaCl", "space_group": "Fm-3m", "share_of_atoms": 0.333, "formation_energy_eV_per_atom": -2.147, "structure_is_from": "the Materials Project"}], "energy_above_that_mixture_meV_per_atom": 47}, "structure": {"cell": {"a": 8.138, "b": 4.122, "c": 9.393, "beta": 107.42}, "sites": [["K", "2e", 0.2198, 0.25, 0.2322], ["Na", "2e", 0.6667, 0.25, 0.1301], ["Ag", "2e", 0.1102, 0.25, 0.5966], ["Cl", "2e", 0.0915, 0.25, 0.8618], ["Cl", "2e", 0.5352, 0.25, 0.8312], ["Cl", "2e", 0.7513, 0.25, 0.4869]], "relaxed_in": "r²SCAN+rVV10", "before_relaxation": {"source": "a calculated one from the Alexandria database", "space_group": "P2_1/m", "cell": {"a": 8.485, "b": 4.176, "c": 9.765, "beta": 104.96}, "sites": [["K", "2e", 0.2043, 0.25, 0.2187], ["Na", "2e", 0.6557, 0.25, 0.1314], ["Ag", "2e", 0.1094, 0.25, 0.5953], ["Cl", "2e", 0.1006, 0.25, 0.8553], ["Cl", "2e", 0.5513, 0.25, 0.8409], ["Cl", "2e", 0.7649, 0.25, 0.4938]]}}, "notes_on_the_results": {"notes": ["DFT reaches this structure both by itself and after a learned potential has taken the relaxation's first steps. No distortion of lower symmetry was looked for, except any that an order of spins or orbitals brings, so the crystal may be unstable against one.", "Through its 6 Cl, Na shares edges with 4 Na and 2 Ag, and a corner with 1 Ag. Through its 4 Cl, Ag shares edges with 2 Na and 2 Ag, and corners with 1 Na and 2 Ag (Ag–Cl–Ag 106°). That count leaves out K.", "No moments survive from a start with parallel spins.", "The band gap is direct, at Γ."], "on_the_method": {"known_error": "On compounds with a large volume per atom in our tests, it missed measured formation enthalpies by 0.06 eV per atom and volumes by 1.7% on average. Its competing phases and elements may have used any of our builds. Put on one zero, their energies agreed within 0.13 meV per atom in nine of ten, but about one magnetic run in fifty ended in another state."}}, "run_times": {"relaxation_and_ground_state": ["The learned potential PET-MAD, first guess at the structure, which DFT may not use (12 atoms): 11 s on 4 vCPUs (AMD EPYC).", "r²SCAN+rVV10 single point, 2 runs (12 atoms, spin-polarised): 20 s (30 k-points) and 21 s (36 k-points) on 4 vCPUs (Intel Xeon).", "r²SCAN+rVV10 single point (12 atoms, 144 k-points): 14 s on 16 vCPUs (Intel Xeon).", "r²SCAN+rVV10 relaxation, 2 runs (12 atoms): 7 s (24 k-points, 2 steps) and 13 s (36 k-points, 7 steps) on 16 vCPUs (Intel Xeon).", "r²SCAN+rVV10 relaxation (12 atoms, 18 k-points, 6 steps): 24 s on 4 vCPUs (Intel Xeon).", "r²SCAN+rVV10 single point with band energies (12 atoms, 36 k-points, bands at 88 k-points): 8 s on 16 vCPUs (Intel Xeon).", "r²SCAN+rVV10 single point with band energies (12 atoms, 36 k-points, bands at 11 k-points): 14 s on 4 vCPUs (Intel Xeon).", "Together these used 17 vCPU-minutes."]}}